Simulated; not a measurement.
{"formula": "C10H10Br6N2O2U", "space_group": "P-1", "property": "electric field gradients and quadrupole couplings", "method": {"name": "r²SCAN+rVV10", "program": "dft", "known_error": "In our tests on 74 crystals, 83 quadrupole couplings of various elements lay typically 10% from the measured ones, and within 25% four times in five, though small ones can be far off."}, "notes": ["The gradients are for atoms at rest. Vzz is the tensor's principal value of largest size. A coupling is the size of eQVzz/h, for the isotope's tabulated quadrupole moment Q (Stone, IAEA, INDC(NDS)-0833, 2021). A site's number counts its element's sites in the structure's order. The gradients are calculated with harder PAW data than usual, which can change the gradients at elements other than U by about a tenth.", "Spin–orbit coupling is left out, which can move the gradients at and beside U. In our tests it moved some heavy elements' by next to nothing, and Bi's in Bi₂Se₃ by over half.", "Our tests had no ²H, and no ¹⁴N in a molecule. Where water or a CH₃, NH₃ or NH₄ group turns, a measured coupling is an average, and can be far smaller.", "The remaining notes are on the crystal's structure and ground state.", "In a crystal of molecules, the gap in r²SCAN+rVV10 was typically 35 to 45% narrower than by G₀W₀ in our tests.", "With spin–orbit coupling a gap in r²SCAN+rVV10 is usually too narrow, so it needn't be nearer the real one than the gap without."], "caution": "Some of these results are doubtful; see the notes after them.", "structure": {"cell": {"a": 7.086, "b": 7.99, "c": 9.318, "alpha": 90.46, "beta": 105.55, "gamma": 107.79}, "sites": [["N", "2i", 0.454, 0.2464, 0.7884], ["H", "2i", 0.124, 0.2476, 0.4581], ["H", "2i", 0.2516, 0.0413, 0.6333], ["H", "2i", 0.341, 0.5443, 0.0603], ["H", "2i", 0.4528, 0.3199, 0.2195], ["H", "2i", 0.498, 0.8409, 0.1429], ["U", "1a", 0, 0, 0], ["C", "2i", 0.2388, 0.2979, 0.5646], ["C", "2i", 0.3075, 0.1832, 0.6584], ["C", "2i", 0.3257, 0.478, 0.6092], ["C", "2i", 0.4599, 0.5805, 0.1664], ["C", "2i", 0.4771, 0.5405, 0.7451], ["O", "2i", 0.1855, 0.2038, 0.9889], ["Br", "2i", 0.2195, 0.816, 0.8809], ["Br", "2i", 0.2372, 0.9864, 0.2917], ["Br", "2i", 0.2479, 0.6411, 0.4821]], "relaxed_in": "r²SCAN+rVV10", "starting_structure": "a measured one from the Crystallography Open Database"}, "values": {"sites": {"N": {"Vzz_1e21_V_per_m2": 1.74, "asymmetry": 0.87, "isotope": "14N", "quadrupole_coupling_size_MHz": 0.861, "highest_NQR_line_MHz": 0.833}, "H1": {"Vzz_1e21_V_per_m2": 2.7, "asymmetry": 0.07, "isotope": "2H", "quadrupole_coupling_size_MHz": 0.187, "highest_NQR_line_MHz": 0.143}, "H2": {"Vzz_1e21_V_per_m2": 2.67, "asymmetry": 0.08, "isotope": "2H", "quadrupole_coupling_size_MHz": 0.185, "highest_NQR_line_MHz": 0.142}, "H3": {"Vzz_1e21_V_per_m2": 2.64, "asymmetry": 0.06, "isotope": "2H", "quadrupole_coupling_size_MHz": 0.182, "highest_NQR_line_MHz": 0.14}, "H4": {"Vzz_1e21_V_per_m2": 2.67, "asymmetry": 0.06, "isotope": "2H", "quadrupole_coupling_size_MHz": 0.184, "highest_NQR_line_MHz": 0.141}, "H5": {"Vzz_1e21_V_per_m2": 2.97, "asymmetry": 0.14, "isotope": "2H", "quadrupole_coupling_size_MHz": 0.205, "highest_NQR_line_MHz": 0.161}, "U": {"Vzz_1e21_V_per_m2": 65.4, "asymmetry": 0.09, "Vzz_axis": "towards a neighbouring O"}, "C1": {"Vzz_1e21_V_per_m2": 3.43, "asymmetry": 0.24}, "C2": {"Vzz_1e21_V_per_m2": -3.8, "asymmetry": 0.98}, "C3": {"Vzz_1e21_V_per_m2": -4.22, "asymmetry": 0.4}, "C4": {"Vzz_1e21_V_per_m2": -3.84, "asymmetry": 0.92}, "C5": {"Vzz_1e21_V_per_m2": 3.69, "asymmetry": 0.35}, "O": {"Vzz_1e21_V_per_m2": 0.24, "asymmetry": 0.04, "isotope": "17O", "quadrupole_coupling_size_MHz": 0.146, "highest_NQR_line_MHz": 0.044}, "Br1": {"Vzz_1e21_V_per_m2": -10.5, "asymmetry": 0.85, "isotope": "79Br", "quadrupole_coupling_size_MHz": 78.1, "highest_NQR_line_MHz": 43.5}, "Br2": {"Vzz_1e21_V_per_m2": 10.0, "asymmetry": 0.98, "isotope": "79Br", "quadrupole_coupling_size_MHz": 74.6, "highest_NQR_line_MHz": 42.9}, "Br3": {"Vzz_1e21_V_per_m2": 78.7, "asymmetry": 0.21, "isotope": "79Br", "quadrupole_coupling_size_MHz": 588, "highest_NQR_line_MHz": 296}}}, "ground_state": {"method": "r²SCAN+rVV10", "program": "dft", "energy_above_hull_meV_per_atom": 193, "magnetic_order": "none"}, "notes_on_the_results": {"notes": ["Where the asymmetry is near 1, Vzz's sign and axis say little."]}, "run_times": {"this_property": ["r²SCAN+rVV10 single point with electric field gradients (31 atoms, 90 k-points, 800 eV cutoff): 97 s on 16 vCPUs (AMD EPYC)."]}}